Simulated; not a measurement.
{"formula": "LiAg3Br4", "space_group": "I-42m", "property": "orbital make-up of the electronic states", "method": {"name": "r²SCAN+rVV10, with Löwdin's projections of the states", "program": "our DFT code", "known_error": "In our tests on 61 crystals, our DFT code and VASP agreed within 0.05 eV on a centre and 1 point on a share nine times in ten, but another choice of orbitals often changes a share by 10 to 60% of itself, and typically moves a centre by 0.1 eV, or by 0.3 for an early metal's d and 0.7 for a metal's p."}, "notes": ["Our DFT code projects the states on free atoms' orbitals, made orthogonal by Löwdin's method, and our own script averages over energy, so counts and shares are approximate.", "A shell's centre is the mean energy of the middle 80% of its filled states, over all its element's atoms, and its marks are the means around their 10% and 90% points. Its count includes its share of the bonds, so a formally empty shell has one too.", "Energies are from the valence-band top, and states are counted down to −12 eV, or −17 for Br 4p. A shell may have gaps between its marks, so its centre is a mean and needn't be a level. Weight in a distant band can pull a mark far out, and the centre too.", "The shares of the highest filled and the lowest empty state are means over any states that are degenerate with them. Those within 0.3 eV can differ, since a flatter band nearby can outweigh that state.", "These states are calculated without spin–orbit coupling, which would split Br 4p.", "The remaining notes are on the crystal's structure and ground state.", "r²SCAN+rVV10 puts Cu's and Ag's filled d levels too high, so such a compound's gap is typically 1 to 2 eV too narrow, and can close."], "caution": "Some of these results are doubtful; see the notes after them.", "structure": {"cell": {"a": 6.112, "c": 12.062}, "sites": [["Li", "2a", 0, 0, 0], ["Ag", "2b", 0, 0, 0.5], ["Ag", "4d", 0, 0.5, 0.25], ["Br", "8i", 0.2367, 0.2367, 0.1187]], "relaxed_in": "r²SCAN+rVV10", "starting_structure": "a calculated one from the Alexandria database"}, "values": {"filled_shells": {"Ag 4d": {"electrons_per_atom": 9.9, "centre_eV": -2.18, "lower_mark_eV": -3.7, "upper_mark_eV": -0.7}, "Br 4p": {"electrons_per_atom": 5.6, "centre_eV": -2.66, "lower_mark_eV": -3.9, "upper_mark_eV": -0.6}}, "shares_within_0.3_eV_of_the_valence_band_top_percent": {"Br 4p": 55, "Ag 4d": 44, "the rest": 1}, "shares_within_0.3_eV_of_the_conduction_band_bottom_percent": {"Br 4p": 7, "the rest": 93}, "shares_of_the_highest_filled_state_percent": {"Br 4p": 57, "Ag 4d": 42, "the rest": 1}, "shares_of_the_lowest_empty_state_percent": {"Br 4p": 3, "the rest": 97}}, "ground_state": {"method": "r²SCAN+rVV10", "program": "our DFT code", "energy_above_hull_meV_per_atom": 62, "magnetic_order": "none"}, "notes_on_the_results": {"notes": ["The rest of the states lies in shells that aren't named, such as most elements' outer s, or in no orbital, as between the atoms. At the conduction-band bottom it is so large that the named shells are a poor description. Most metals' empty p shells aren't projected on, so their neighbours' counts and shares take in part of that weight."]}, "run_times": {"this_property": ["Our DFT code, r²SCAN+rVV10 single point with density of states (8 atoms, 5×5×5 k-mesh, 10×10×10 k-mesh for the density of states): 23 s on 16 vCPUs (Intel Xeon)."]}}